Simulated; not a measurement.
{"formula": "Fe4Co", "space_group": "R-3m", "property": "relaxed structure and formation energy", "method": {"name": "r²SCAN", "program": "dft", "known_error": "On magnetic metals in our tests, it missed measured formation enthalpies by 0.08 eV per atom and volumes by 2% on average. Its competing phases and elements may have used any of our builds. Put on one zero, their energies agreed within 0.13 meV per atom in nine of ten, but about one magnetic run in fifty ended in another state."}, "notes": ["A learned potential took the relaxation's first steps, and DFT finished it. No distortion of lower symmetry was looked for, except any that an order of spins or orbitals brings, so the crystal may be unstable against one.", "The hull is built from a list of measured and predicted phases of these elements, in the same method. Most of those were relaxed by a learned potential and then loosely by DFT, which in a few left the potential's cell as it was.", "In our tests the cohesive energies of 22 transition metals missed by 0.4 eV per atom on average, and a compound carries its elements' errors in proportion.", "The states at the Fermi level are averaged over about 0.1 eV.", "A label such as Fe1 counts that element's sites, in the structure's order.", "The formation energy is relative to ferromagnetic bcc Fe and ferromagnetic fcc Co (lower in r²SCAN than its usual form).", "r²SCAN puts the magnetic metals Cr, Fe and Co too low in energy beside many of their compounds, so one that has been made can seem unstable, most of all where that element is among its competing phases. In our tests, the formation energies of CoSb, Co₂P, Zr₂Co, HfCo₂, FeGe, FeSi and Cr₃Si lay about 0.1 to 0.2 eV per atom above measured ones, but those of Pt's alloys with Cr or Fe (CrPt₃, FePt, FePt₃ and Fe₃Pt) lay about as far below.", "r²SCAN can give a metal moments that are too large, or that the real one lacks, and can choose the wrong order."], "structure": {"cell": {"a": 4.012, "c": 12.409}, "sites": [["Fe", "6c", 0, 0, 0.1968], ["Fe", "6c", 0, 0, 0.3986], ["Co", "3a", 0, 0, 0]], "relaxed_in": "r²SCAN", "before_relaxation": {"source": "a calculated one from the Alexandria database", "space_group": "R-3m", "cell": {"a": 4.028, "c": 12.349}, "sites": [["Fe", "6c", 0, 0, 0.1984], ["Fe", "6c", 0, 0, 0.3996], ["Co", "3a", 0, 0, 0]]}}, "values": {"formation_energy_eV_per_atom": -0.102, "energy_above_hull_meV_per_atom": 7, "cohesive_energy_eV_per_atom": 4.78, "band_gap_eV": 0.0, "states_at_fermi_level_per_eV_per_atom": 0.37, "unenhanced_sommerfeld_coefficient_mJ_per_K2_per_mol_of_atoms": 0.86, "density_g_per_cm3": 8.13, "volume_Å3_per_atom": 11.53, "magnetic_order": "ferromagnetic", "kind_of_order_is_decided_in_this_method": true, "net_moment_μB_per_formula_unit": 12.39, "dimensions_of_bonding": 3, "is_polar": false, "nearest_neighbours_Å": {"Fe–Fe": 2.43, "Fe–Co": 2.44}, "neighbours": {"Fe1": "10 Fe (7 at 2.43 to 2.50 and 3 at 2.83 Å) and 4 Co (1 at 2.44 and 3 at 2.87 Å)", "Fe2": "3 Co at 2.45 Å and 11 Fe (5 at 2.48 to 2.52 and 6 at 2.83 Å)", "Co": "14 Fe (2 at 2.44, 6 at 2.45 and 6 at 2.87 Å)"}, "lowest_mixture_of_other_formulas": [{"formula": "Fe5Co2", "space_group": "R-3m", "share_of_atoms": 0.509, "formation_energy_eV_per_atom": -0.146, "structure_is_from": "Alexandria"}, {"formula": "Fe8Co", "space_group": "I4/mmm", "share_of_atoms": 0.491, "formation_energy_eV_per_atom": -0.058, "structure_is_from": "Alexandria"}], "energy_above_that_mixture_meV_per_atom": 1}, "notes_on_the_results": {"notes": ["The crystal lies 7 meV per atom above another structure of this formula, one from Alexandria in space group I4/mmm. That structure has a formation energy of −0.109 eV per atom and 11.6 Å³ per atom, and is listed with 5 atoms in its primitive cell. On its own mesh of k-points, that structure's gap is zero in r²SCAN."]}, "run_times": {"relaxation_and_ground_state": ["The learned potential PET-OMat, first guess at the structure, which DFT may not use (5 atoms): 10 s on 4 vCPUs (AMD EPYC).", "r²SCAN single point, 14 runs: from 8 s (5 atoms, 196 k-points, spin-polarised) to 23 s (10 atoms, 400 k-points, spin-polarised, light settings) on 4 vCPUs (AMD EPYC), summing to 3.4 min.", "r²SCAN single point, 11 runs (spin-polarised): from 9 s (10 atoms, 400 k-points, light settings) to 58 s (20 atoms, 400 k-points) on 16 vCPUs (AMD EPYC), summing to 3.1 min.", "r²SCAN relaxation, 5 runs (spin-polarised): from 8 s (5 atoms, 675 k-points, 6 steps) to 43 s (10 atoms, 336 k-points, 15 steps) on 16 vCPUs (AMD EPYC), summing to 2.0 min.", "r²SCAN single point with band energies (5 atoms, 1,600 k-points, bands at 366 k-points, spin-polarised): 14 s on 16 vCPUs (AMD EPYC).", "Together these used 1.7 vCPU-hours."]}}